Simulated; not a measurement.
{"formula": "Sc2Rh4ZnAl", "space_group": "P4/mmm", "property": "optical response and colour of a metal", "method": {"name": "r²SCAN", "program": "dft", "known_error": "In our tests on 21 metals, its reflectance near 633 nm missed the measured one by 4 percentage points in the median, but by 19 to 28 in copper, TiN and AuAl₂, and in an earlier test by 38 in VN."}, "notes": ["The spectrum is that of independent particles, without local fields or spin–orbit coupling. The free electrons' damping isn't calculated, but taken as 0.1 eV. The transitions between bands are smeared by 0.1 eV, and their lifetimes, which would smooth peaks and dips, are left out.", "A reflectance is a flat surface's at normal incidence, and the colour is that of its mirror reflection in daylight. They and ε are means over polarisations. The film is free-standing and has that mean ε, and the sunlight is AM1.5G. The sphere is far smaller than the wavelength, and a value for a range is a mean over photon energy. The dip is the lowest clear local minimum from 390 to 750 nm, and its place is only rough.", "The lowest plasmon is taken as the first energy at which ε₁ rises through zero with an ε₂ under 2, or under 5 if that zero is sharp. The strongest peak of energy loss can lie far higher. Over 8 eV ε₁ often grazes zero, so the plasmon can be many eV wide, and another zero could have counted. Its energy hasn't been tested against measurement."], "values": {"unscreened_plasma_energy_of_free_electrons_eV": 4.56, "polarisation_of_plasmon_and_onset": "none, as they are those of the mean ε", "lowest_plasmon_eV": 13.58, "interband_onset_eV": null, "reflectance_percent": {"450 nm": 43, "550 nm": 46, "633 nm": 61, "650 nm": 60}, "permittivity_at_633_nm": {"ε1": -6.9, "ε2": 17}, "dip_in_reflectance": {"wavelength_nm": 520, "reflectance_percent": 35}, "interband_ε2": {"0.5 eV": 66, "0.75 eV": 30, "1 eV": 28, "1.25 eV": 34, "1.5 eV": 28, "2 eV": 16, "3 eV": 12, "5 eV": 14}, "plasmonic_quality_−ε1/ε2_at_633_nm": 0.4, "colour_CIELAB": {"L*": 75, "a*": 14, "b*": 7, "C*": 15}, "sunlight_absorbed_by_an_opaque_piece_percent": 43, "daylight_through_a_10_nm_film_percent": 38, "width_of_hyperbolic_range_eV": 0.0, "absorption_of_a_small_sphere_in_water_um2_per_um3": {"400 to 700 nm": 18, "700 to 1350 nm": 5.0}, "mean_interband_ε2_from_800_to_2500_nm": 35}, "structure": {"cell": {"a": 4.368, "c": 6.197}, "sites": [["Sc", "1a", 0, 0, 0], ["Sc", "1d", 0.5, 0.5, 0.5], ["Rh", "4i", 0, 0.5, 0.2459], ["Zn", "1b", 0, 0, 0.5], ["Al", "1c", 0.5, 0.5, 0]], "relaxed_in": "r²SCAN", "starting_structure": "a calculated one from the Open Quantum Materials Database"}, "ground_state": {"method": "r²SCAN", "program": "dft", "energy_above_hull_meV_per_atom": 0, "magnetic_order": "none"}, "notes_on_the_results": {"notes": ["The free electrons' plasma energy is 4.56 eV (4.5 across c and 4.6 along c). The mean ε₁ first rises through zero at 0.96 eV, but with an ε₂ of 29 that is too damped to count as a plasmon. The lowest zero that is sharp, or has little loss, is the plasmon at 13.58 eV.", "Up to 8 eV, the mean ε₂ of the transitions between bands has local peaks of 68 at 0.5 eV, 34 at 1.2 eV, 13 at 2.8 eV and 17 at 4.1 eV. It is already over 1 at 0.3 eV, the lowest energy that is looked at, so no onset is given. A clear window, in which it stays under 1 just above the plasmon, is looked for only where the plasmon lies under 5 eV.", "Between 0.5 and 5 eV, a small sphere of it in water absorbs with its most prominent peak at 2.27 eV, where its cross-section for each volume is 26 μm² per μm³ and ε is −0.65 + 7.9i for the polarisation that absorbs most. By 5 eV that cross-section has risen further, to 38. The sphere's plasmon needs ε₁ near −3.5 and a small ε₂.", "From 4.15 eV to 4.22 eV, ε₁ is negative for one polarisation and positive for another. But to count as hyperbolic it has to be larger in size than ε₂ in both, and no such range is 0.05 eV wide. Within that stretch it comes nearest at 4.18 eV, where ε is 0.93 + 16i across c and −0.72 + 16i along c."]}, "run_times": {"this_property": ["r²SCAN single point with independent-particle optics (8 atoms, 490 k-points, 67 empty bands): 22 min on 4 vCPUs (AMD EPYC)."]}}